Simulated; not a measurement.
{"formula": "Ir2WAl", "space_group": "P4/mmm", "property": "electric field gradients and quadrupole couplings", "method": {"name": "r²SCAN", "program": "dft", "known_error": "These runs use's own PAW data, which differ from the ground state's."}, "notes": ["The gradients are for atoms at rest. Vzz is the tensor's principal value of largest size. A coupling is the size of eQVzz/h, for the isotope's tabulated quadrupole moment Q (Stone, IAEA, INDC(NDS)-0833, 2021).", "Spin–orbit coupling is left out, which can move the gradients at and beside Ir and W. In our tests it moved some heavy elements' by next to nothing, and Bi's in Bi₂Se₃ by over half.", "We haven't compared a gradient at W with measurement, so the known error doesn't cover it."], "caution": "Some of these results are doubtful; see the notes after them.", "values": {"sites": {"Ir": {"Vzz_1e21_V_per_m2": 10.6, "asymmetry": 0.0, "Vzz_axis": "along c", "isotope": "191Ir", "quadrupole_coupling_size_MHz": 209, "highest_NQR_line_MHz": 105}, "W": {"Vzz_1e21_V_per_m2": 6.47, "asymmetry": 0.0}, "Al": {"Vzz_1e21_V_per_m2": -0.15, "asymmetry": 0.0, "isotope": "27Al", "quadrupole_coupling_size_MHz": 0.536, "highest_NQR_line_MHz": 0.161}}}, "structure": {"cell": {"a": 2.838, "c": 7.02}, "sites": [["Ir", "2g", 0, 0, 0.2681], ["W", "1c", 0.5, 0.5, 0], ["Al", "1d", 0.5, 0.5, 0.5]], "relaxed_in": "r²SCAN", "starting_structure": "a calculated one from the Alexandria database"}, "ground_state": {"method": "r²SCAN", "program": "dft", "energy_above_hull_meV_per_atom": 5, "magnetic_order": "none"}, "notes_on_the_results": {"notes": ["By Löwdin's projections in the DFT code, Ir's d orbitals hold 8.03 electrons, and dxy + dx²−y² − (dxz + dyz)/2 − dz² is −0.02, with z along the axis of Vzz. These counts move charge from anions to cations, so they compare only between sites with like neighbours, and to about 0.03 electron. A positive imbalance makes Vzz more positive, but uneven p orbitals, which aren't counted, often outweigh it.", "The gradient at Ir is less sure than the known error says.", "At W and Al, a coarser mesh of k-points may change the gradient by up to a quarter, or by 0.04 × 10²¹ V/m² where it is small."]}, "run_times": {"this_property": ["r²SCAN single point with electric field gradients (4 atoms, 17,248 k-points): 65 s on 4 vCPUs (Intel Xeon).", "r²SCAN single point with electric field gradients on a coarser k-mesh as a check (4 atoms, 7,056 k-points): 40 s on 4 vCPUs (Intel Xeon).", "r²SCAN single point (4 atoms, 3,888 k-points): 24 s on 4 vCPUs (Intel Xeon).", "Together these used 8.6 vCPU-minutes."]}}